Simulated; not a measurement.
{"series": "2 H, at the vacancy that N253 leaves in a stack of Si₃N₄ on the polar faces of Al₀.₂₅Ga₀.₇₅N, and in stacks of the same bonding, by the channel's share of Al", "what_changes": "the channel's share of Al", "about": "These values are gathered from the members' own records, and the series may have further members that aren't given here. A pair of members is compared in the methods that have both. The methods disagree on it if two put it in opposite orders, each by more than any stated margin, and it's otherwise too close to tell if one is within that margin. Signs are counted likewise. A percentage is null where the mean size is within the margin. Agreement between methods doesn't show that they're right.", "quantities": [{"quantity": "the binding energy against the free atoms or radicals, in eV, with the Fermi level at mid-gap in the material that each member names", "methods_and_checks": [{"for": ["0%: a vacancy of N, with GaN"], "about": "Plane-wave PAW DFT, with waves that fade out about a cutoff of 510 eV and end at 561, the one k-point (¼, ¼, ¼) and 0.01 eV of Gaussian smearing. The meta-GGA r²SCAN and the screened hybrid HSE06 each relaxed all the atoms, at a fixed lattice. The learned potential PET-MAD proposed the forms. Each defect is in its lowest held charge, and a group such as OH is whole unless a note says otherwise. A layer's band edges are calculated apart, in the same functional on a k-mesh, and lined up by the potential at its inner atoms. They are the bulk material's, and lack a thin layer's confinement, though a monolayer's are those of the lone sheet. A crystal's have r²SCAN's shift from spin–orbit coupling, which nothing else has, and a glass's lie in the tails of its bands. Against 10 measured activation energies of H₂'s reaction with dangling bonds and of the H's loss, with zero-point terms, HSE06 was 0.35 eV off on average (16% of their size). That missed our marks, but beat predicting no change between like cases. The others' mean misses were: HISS 0.36 eV (17%), r²SCAN 0.39 eV (18%). At the Si and Ge of a channel, its barriers counted from H₂ in the gas were on average 0.33 eV too low (21%), and its energies to free an H atom 0.48 eV too high (18%). Some of the measured barriers count from H₂ dissolved in the oxide, which could move that first error by 0.1 eV (6%) either way. Those are all in Si, SiGe, SiC or SiO₂, and no other material's, passivant's or step's energy was checked. r²SCAN's anharmonic X–H stretches were on average 2.6% from 12 measured ones, some of them on free surfaces. That failed our check, as it did no better between like cases than predicting no change. Against 10 measured levels of dangling bonds at Si and SiC under SiO₂, HSE06 was 0.58 eV off on average (28% of the gap). That failed our check, as it did no better between like cases than predicting no change. On Si its +1/0 levels were on average 0.31 eV too low (28%), and its 0/−1 levels 0.13 eV too high (12%). On SiC those of a C adatom over a second-layer C, which may not be the measured centre, were 2.01 eV too high (62%). On the hollow site, which was tried afterwards, its +1/0 level was 0.43 eV too low (13%), and its 0/−1 level 0.92 eV too high (28%). Against 46 measured levels of main-group defects in bulk crystals, placed in the middle of such stacks' channels, HSE06 gave a value for 43, and was 0.13 eV off on average (7% of the gap). That missed our marks, but beat predicting no change between like cases. Against 24 measured levels of transition metals placed likewise, HSE06 was 0.18 eV off on average (13% of the gap). That passed our check. Against 9 measured levels in insulators, which are less surely assigned, HSE06 gave a value for 7, and was 0.54 eV off on average (8% of the insulator's calculated gap), mostly too low. That missed our marks, but beat predicting no change between like cases. Against 36 measured valence offsets at insulators, HSE06 was 0.73 eV off on average (36% of their size), mostly too low. That missed our marks, but beat predicting no change between like cases. HSE06's isotropic hyperfine couplings were a median of 22% from 9 measured ones. That missed our marks, but beat predicting no change between like cases. For Si₃N₄ on the polar faces of GaN, the HSE06 barrier for holes from amorphous Si₃N₄ into GaN, at its (0001) face, is 0.10 eV (23%) over the median of 4 laboratories' measurements, which span 1.6 eV. For Si₃N₄ on the polar faces of GaN, the HSE06 barrier for holes from GaN into amorphous Si₃N₄, at its (000-1) face, is 0.51 eV (11% of the latter layer's calculated gap) under the median of 2 laboratories' measurements. At the nitride's K centre (a dangling bond on Si with three N behind it), HSE06 had the neutral's spin on that Si, as measured, at 6 of 6 sites, and the measured negative U at 2 of 6 sites (with no value at 1). The mean of its two levels was 1.22 eV too low (27% of the gap). This is no independent check. "}, {"for": ["25%: a vacancy of N, with Al₀.₂₅Ga₀.₇₅N"], "about": "Plane-wave PAW DFT, with waves that fade out about a cutoff of 510 eV and end at 561, the one k-point (¼, ¼, ¼) and 0.01 eV of Gaussian smearing. The meta-GGA r²SCAN and the screened hybrid HSE06 each relaxed all the atoms, at a fixed lattice. The learned potential PET-MAD proposed the forms. Each defect is in its lowest held charge, and a group such as OH is whole unless a note says otherwise. A layer's band edges are calculated apart, in the same functional on a k-mesh, and lined up by the potential at its inner atoms. They are the bulk material's, and lack a thin layer's confinement, though a monolayer's are those of the lone sheet. A crystal's have r²SCAN's shift from spin–orbit coupling, which nothing else has, and a glass's lie in the tails of its bands. Against 10 measured activation energies of H₂'s reaction with dangling bonds and of the H's loss, with zero-point terms, HSE06 was 0.35 eV off on average (16% of their size). That missed our marks, but beat predicting no change between like cases. The others' mean misses were: HISS 0.36 eV (17%), r²SCAN 0.39 eV (18%). At the Si and Ge of a channel, its barriers counted from H₂ in the gas were on average 0.33 eV too low (21%), and its energies to free an H atom 0.48 eV too high (18%). Some of the measured barriers count from H₂ dissolved in the oxide, which could move that first error by 0.1 eV (6%) either way. Those are all in Si, SiGe, SiC or SiO₂, and no other material's, passivant's or step's energy was checked. r²SCAN's anharmonic X–H stretches were on average 2.6% from 12 measured ones, some of them on free surfaces. That failed our check, as it did no better between like cases than predicting no change. Against 10 measured levels of dangling bonds at Si and SiC under SiO₂, HSE06 was 0.58 eV off on average (28% of the gap). That failed our check, as it did no better between like cases than predicting no change. On Si its +1/0 levels were on average 0.31 eV too low (28%), and its 0/−1 levels 0.13 eV too high (12%). On SiC those of a C adatom over a second-layer C, which may not be the measured centre, were 2.01 eV too high (62%). On the hollow site, which was tried afterwards, its +1/0 level was 0.43 eV too low (13%), and its 0/−1 level 0.92 eV too high (28%). Against 46 measured levels of main-group defects in bulk crystals, placed in the middle of such stacks' channels, HSE06 gave a value for 43, and was 0.13 eV off on average (7% of the gap). That missed our marks, but beat predicting no change between like cases. Against 24 measured levels of transition metals placed likewise, HSE06 was 0.18 eV off on average (13% of the gap). That passed our check. Against 9 measured levels in insulators, which are less surely assigned, HSE06 gave a value for 7, and was 0.54 eV off on average (8% of the insulator's calculated gap), mostly too low. That missed our marks, but beat predicting no change between like cases. Against 36 measured valence offsets at insulators, HSE06 was 0.73 eV off on average (36% of their size), mostly too low. That missed our marks, but beat predicting no change between like cases. HSE06's isotropic hyperfine couplings were a median of 22% from 9 measured ones. That missed our marks, but beat predicting no change between like cases. For Si₃N₄ on the polar faces of Al₀.₂₅Ga₀.₇₅N, the HSE06 barrier for holes from Al₀.₂₅Ga₀.₇₅N into amorphous Si₃N₄, at its (0001) face, is 0.83 eV (19% of the latter layer's calculated gap) under one laboratory's measurement. For Si₃N₄ on the polar faces of Al₀.₂₅Ga₀.₇₅N, the HSE06 barrier for electrons from Al₀.₂₅Ga₀.₇₅N into amorphous Si₃N₄, at its (0001) face, is 0.70 eV (94%) over one laboratory's measurement. At the nitride's K centre (a dangling bond on Si with three N behind it), HSE06 had the neutral's spin on that Si, as measured, at 6 of 6 sites, and the measured negative U at 2 of 6 sites (with no value at 1). The mean of its two levels was 1.22 eV too low (27% of the gap). This is no independent check. "}], "members": [{"note": "At mid-gap HSE06 has the charge +1 when bare, and +1 with the passivant. With the passivant: In HSE06's charge +3 one of the stack's own H atoms has left its bond (N151–H152), which makes another defect. Its energy and levels include that reaction.", "HSE06": 5.38, "HISS": 5.68, "r²SCAN": 5.49}]}, {"quantity": "the energy that passivation takes up, in eV, with atoms exchanged with their elements and the Fermi level at mid-gap in the material that each member names", "methods_and_checks": [{"for": ["0%: a vacancy of N, with GaN"], "about": "Plane-wave PAW DFT, with waves that fade out about a cutoff of 510 eV and end at 561, the one k-point (¼, ¼, ¼) and 0.01 eV of Gaussian smearing. The meta-GGA r²SCAN and the screened hybrid HSE06 each relaxed all the atoms, at a fixed lattice. The learned potential PET-MAD proposed the forms. Each defect is in its lowest held charge, and a group such as OH is whole unless a note says otherwise. A layer's band edges are calculated apart, in the same functional on a k-mesh, and lined up by the potential at its inner atoms. They are the bulk material's, and lack a thin layer's confinement, though a monolayer's are those of the lone sheet. A crystal's have r²SCAN's shift from spin–orbit coupling, which nothing else has, and a glass's lie in the tails of its bands. Against 10 measured activation energies of H₂'s reaction with dangling bonds and of the H's loss, with zero-point terms, HSE06 was 0.35 eV off on average (16% of their size). That missed our marks, but beat predicting no change between like cases. The others' mean misses were: HISS 0.36 eV (17%), r²SCAN 0.39 eV (18%). At the Si and Ge of a channel, its barriers counted from H₂ in the gas were on average 0.33 eV too low (21%), and its energies to free an H atom 0.48 eV too high (18%). Some of the measured barriers count from H₂ dissolved in the oxide, which could move that first error by 0.1 eV (6%) either way. Those are all in Si, SiGe, SiC or SiO₂, and no other material's, passivant's or step's energy was checked. r²SCAN's anharmonic X–H stretches were on average 2.6% from 12 measured ones, some of them on free surfaces. That failed our check, as it did no better between like cases than predicting no change. Against 10 measured levels of dangling bonds at Si and SiC under SiO₂, HSE06 was 0.58 eV off on average (28% of the gap). That failed our check, as it did no better between like cases than predicting no change. On Si its +1/0 levels were on average 0.31 eV too low (28%), and its 0/−1 levels 0.13 eV too high (12%). On SiC those of a C adatom over a second-layer C, which may not be the measured centre, were 2.01 eV too high (62%). On the hollow site, which was tried afterwards, its +1/0 level was 0.43 eV too low (13%), and its 0/−1 level 0.92 eV too high (28%). Against 46 measured levels of main-group defects in bulk crystals, placed in the middle of such stacks' channels, HSE06 gave a value for 43, and was 0.13 eV off on average (7% of the gap). That missed our marks, but beat predicting no change between like cases. Against 24 measured levels of transition metals placed likewise, HSE06 was 0.18 eV off on average (13% of the gap). That passed our check. Against 9 measured levels in insulators, which are less surely assigned, HSE06 gave a value for 7, and was 0.54 eV off on average (8% of the insulator's calculated gap), mostly too low. That missed our marks, but beat predicting no change between like cases. Against 36 measured valence offsets at insulators, HSE06 was 0.73 eV off on average (36% of their size), mostly too low. That missed our marks, but beat predicting no change between like cases. HSE06's isotropic hyperfine couplings were a median of 22% from 9 measured ones. That missed our marks, but beat predicting no change between like cases. For Si₃N₄ on the polar faces of GaN, the HSE06 barrier for holes from amorphous Si₃N₄ into GaN, at its (0001) face, is 0.10 eV (23%) over the median of 4 laboratories' measurements, which span 1.6 eV. For Si₃N₄ on the polar faces of GaN, the HSE06 barrier for holes from GaN into amorphous Si₃N₄, at its (000-1) face, is 0.51 eV (11% of the latter layer's calculated gap) under the median of 2 laboratories' measurements. At the nitride's K centre (a dangling bond on Si with three N behind it), HSE06 had the neutral's spin on that Si, as measured, at 6 of 6 sites, and the measured negative U at 2 of 6 sites (with no value at 1). The mean of its two levels was 1.22 eV too low (27% of the gap). This is no independent check. "}, {"for": ["25%: a vacancy of N, with Al₀.₂₅Ga₀.₇₅N"], "about": "Plane-wave PAW DFT, with waves that fade out about a cutoff of 510 eV and end at 561, the one k-point (¼, ¼, ¼) and 0.01 eV of Gaussian smearing. The meta-GGA r²SCAN and the screened hybrid HSE06 each relaxed all the atoms, at a fixed lattice. The learned potential PET-MAD proposed the forms. Each defect is in its lowest held charge, and a group such as OH is whole unless a note says otherwise. A layer's band edges are calculated apart, in the same functional on a k-mesh, and lined up by the potential at its inner atoms. They are the bulk material's, and lack a thin layer's confinement, though a monolayer's are those of the lone sheet. A crystal's have r²SCAN's shift from spin–orbit coupling, which nothing else has, and a glass's lie in the tails of its bands. Against 10 measured activation energies of H₂'s reaction with dangling bonds and of the H's loss, with zero-point terms, HSE06 was 0.35 eV off on average (16% of their size). That missed our marks, but beat predicting no change between like cases. The others' mean misses were: HISS 0.36 eV (17%), r²SCAN 0.39 eV (18%). At the Si and Ge of a channel, its barriers counted from H₂ in the gas were on average 0.33 eV too low (21%), and its energies to free an H atom 0.48 eV too high (18%). Some of the measured barriers count from H₂ dissolved in the oxide, which could move that first error by 0.1 eV (6%) either way. Those are all in Si, SiGe, SiC or SiO₂, and no other material's, passivant's or step's energy was checked. r²SCAN's anharmonic X–H stretches were on average 2.6% from 12 measured ones, some of them on free surfaces. That failed our check, as it did no better between like cases than predicting no change. Against 10 measured levels of dangling bonds at Si and SiC under SiO₂, HSE06 was 0.58 eV off on average (28% of the gap). That failed our check, as it did no better between like cases than predicting no change. On Si its +1/0 levels were on average 0.31 eV too low (28%), and its 0/−1 levels 0.13 eV too high (12%). On SiC those of a C adatom over a second-layer C, which may not be the measured centre, were 2.01 eV too high (62%). On the hollow site, which was tried afterwards, its +1/0 level was 0.43 eV too low (13%), and its 0/−1 level 0.92 eV too high (28%). Against 46 measured levels of main-group defects in bulk crystals, placed in the middle of such stacks' channels, HSE06 gave a value for 43, and was 0.13 eV off on average (7% of the gap). That missed our marks, but beat predicting no change between like cases. Against 24 measured levels of transition metals placed likewise, HSE06 was 0.18 eV off on average (13% of the gap). That passed our check. Against 9 measured levels in insulators, which are less surely assigned, HSE06 gave a value for 7, and was 0.54 eV off on average (8% of the insulator's calculated gap), mostly too low. That missed our marks, but beat predicting no change between like cases. Against 36 measured valence offsets at insulators, HSE06 was 0.73 eV off on average (36% of their size), mostly too low. That missed our marks, but beat predicting no change between like cases. HSE06's isotropic hyperfine couplings were a median of 22% from 9 measured ones. That missed our marks, but beat predicting no change between like cases. For Si₃N₄ on the polar faces of Al₀.₂₅Ga₀.₇₅N, the HSE06 barrier for holes from Al₀.₂₅Ga₀.₇₅N into amorphous Si₃N₄, at its (0001) face, is 0.83 eV (19% of the latter layer's calculated gap) under one laboratory's measurement. For Si₃N₄ on the polar faces of Al₀.₂₅Ga₀.₇₅N, the HSE06 barrier for electrons from Al₀.₂₅Ga₀.₇₅N into amorphous Si₃N₄, at its (0001) face, is 0.70 eV (94%) over one laboratory's measurement. At the nitride's K centre (a dangling bond on Si with three N behind it), HSE06 had the neutral's spin on that Si, as measured, at 6 of 6 sites, and the measured negative U at 2 of 6 sites (with no value at 1). The mean of its two levels was 1.22 eV too low (27% of the gap). This is no independent check. "}], "members": [{"note": "At mid-gap HSE06 has the charge +1 when bare, and +1 with the passivant. With the passivant: In HSE06's charge +3 one of the stack's own H atoms has left its bond (N151–H152), which makes another defect. Its energy and levels include that reaction.", "HSE06": -0.85, "HISS": -1.16, "r²SCAN": -0.82}]}, {"quantity": "the level +3/+2 with the passivant, in eV over the valence edge of the material that each member names", "methods_and_checks": [{"for": ["0%: a vacancy of N, with GaN"], "about": "Plane-wave PAW DFT, with waves that fade out about a cutoff of 510 eV and end at 561, the one k-point (¼, ¼, ¼) and 0.01 eV of Gaussian smearing. The meta-GGA r²SCAN and the screened hybrid HSE06 each relaxed all the atoms, at a fixed lattice. The learned potential PET-MAD proposed the forms. Each defect is in its lowest held charge, and a group such as OH is whole unless a note says otherwise. A layer's band edges are calculated apart, in the same functional on a k-mesh, and lined up by the potential at its inner atoms. They are the bulk material's, and lack a thin layer's confinement, though a monolayer's are those of the lone sheet. A crystal's have r²SCAN's shift from spin–orbit coupling, which nothing else has, and a glass's lie in the tails of its bands. Against 10 measured activation energies of H₂'s reaction with dangling bonds and of the H's loss, with zero-point terms, HSE06 was 0.35 eV off on average (16% of their size). That missed our marks, but beat predicting no change between like cases. The others' mean misses were: HISS 0.36 eV (17%), r²SCAN 0.39 eV (18%). At the Si and Ge of a channel, its barriers counted from H₂ in the gas were on average 0.33 eV too low (21%), and its energies to free an H atom 0.48 eV too high (18%). Some of the measured barriers count from H₂ dissolved in the oxide, which could move that first error by 0.1 eV (6%) either way. Those are all in Si, SiGe, SiC or SiO₂, and no other material's, passivant's or step's energy was checked. r²SCAN's anharmonic X–H stretches were on average 2.6% from 12 measured ones, some of them on free surfaces. That failed our check, as it did no better between like cases than predicting no change. Against 10 measured levels of dangling bonds at Si and SiC under SiO₂, HSE06 was 0.58 eV off on average (28% of the gap). That failed our check, as it did no better between like cases than predicting no change. On Si its +1/0 levels were on average 0.31 eV too low (28%), and its 0/−1 levels 0.13 eV too high (12%). On SiC those of a C adatom over a second-layer C, which may not be the measured centre, were 2.01 eV too high (62%). On the hollow site, which was tried afterwards, its +1/0 level was 0.43 eV too low (13%), and its 0/−1 level 0.92 eV too high (28%). Against 46 measured levels of main-group defects in bulk crystals, placed in the middle of such stacks' channels, HSE06 gave a value for 43, and was 0.13 eV off on average (7% of the gap). That missed our marks, but beat predicting no change between like cases. Against 24 measured levels of transition metals placed likewise, HSE06 was 0.18 eV off on average (13% of the gap). That passed our check. Against 9 measured levels in insulators, which are less surely assigned, HSE06 gave a value for 7, and was 0.54 eV off on average (8% of the insulator's calculated gap), mostly too low. That missed our marks, but beat predicting no change between like cases. Against 36 measured valence offsets at insulators, HSE06 was 0.73 eV off on average (36% of their size), mostly too low. That missed our marks, but beat predicting no change between like cases. HSE06's isotropic hyperfine couplings were a median of 22% from 9 measured ones. That missed our marks, but beat predicting no change between like cases. For Si₃N₄ on the polar faces of GaN, the HSE06 barrier for holes from amorphous Si₃N₄ into GaN, at its (0001) face, is 0.10 eV (23%) over the median of 4 laboratories' measurements, which span 1.6 eV. For Si₃N₄ on the polar faces of GaN, the HSE06 barrier for holes from GaN into amorphous Si₃N₄, at its (000-1) face, is 0.51 eV (11% of the latter layer's calculated gap) under the median of 2 laboratories' measurements. At the nitride's K centre (a dangling bond on Si with three N behind it), HSE06 had the neutral's spin on that Si, as measured, at 6 of 6 sites, and the measured negative U at 2 of 6 sites (with no value at 1). The mean of its two levels was 1.22 eV too low (27% of the gap). This is no independent check. "}, {"for": ["25%: a vacancy of N, with Al₀.₂₅Ga₀.₇₅N"], "about": "Plane-wave PAW DFT, with waves that fade out about a cutoff of 510 eV and end at 561, the one k-point (¼, ¼, ¼) and 0.01 eV of Gaussian smearing. The meta-GGA r²SCAN and the screened hybrid HSE06 each relaxed all the atoms, at a fixed lattice. The learned potential PET-MAD proposed the forms. Each defect is in its lowest held charge, and a group such as OH is whole unless a note says otherwise. A layer's band edges are calculated apart, in the same functional on a k-mesh, and lined up by the potential at its inner atoms. They are the bulk material's, and lack a thin layer's confinement, though a monolayer's are those of the lone sheet. A crystal's have r²SCAN's shift from spin–orbit coupling, which nothing else has, and a glass's lie in the tails of its bands. Against 10 measured activation energies of H₂'s reaction with dangling bonds and of the H's loss, with zero-point terms, HSE06 was 0.35 eV off on average (16% of their size). That missed our marks, but beat predicting no change between like cases. The others' mean misses were: HISS 0.36 eV (17%), r²SCAN 0.39 eV (18%). At the Si and Ge of a channel, its barriers counted from H₂ in the gas were on average 0.33 eV too low (21%), and its energies to free an H atom 0.48 eV too high (18%). Some of the measured barriers count from H₂ dissolved in the oxide, which could move that first error by 0.1 eV (6%) either way. Those are all in Si, SiGe, SiC or SiO₂, and no other material's, passivant's or step's energy was checked. r²SCAN's anharmonic X–H stretches were on average 2.6% from 12 measured ones, some of them on free surfaces. That failed our check, as it did no better between like cases than predicting no change. Against 10 measured levels of dangling bonds at Si and SiC under SiO₂, HSE06 was 0.58 eV off on average (28% of the gap). That failed our check, as it did no better between like cases than predicting no change. On Si its +1/0 levels were on average 0.31 eV too low (28%), and its 0/−1 levels 0.13 eV too high (12%). On SiC those of a C adatom over a second-layer C, which may not be the measured centre, were 2.01 eV too high (62%). On the hollow site, which was tried afterwards, its +1/0 level was 0.43 eV too low (13%), and its 0/−1 level 0.92 eV too high (28%). Against 46 measured levels of main-group defects in bulk crystals, placed in the middle of such stacks' channels, HSE06 gave a value for 43, and was 0.13 eV off on average (7% of the gap). That missed our marks, but beat predicting no change between like cases. Against 24 measured levels of transition metals placed likewise, HSE06 was 0.18 eV off on average (13% of the gap). That passed our check. Against 9 measured levels in insulators, which are less surely assigned, HSE06 gave a value for 7, and was 0.54 eV off on average (8% of the insulator's calculated gap), mostly too low. That missed our marks, but beat predicting no change between like cases. Against 36 measured valence offsets at insulators, HSE06 was 0.73 eV off on average (36% of their size), mostly too low. That missed our marks, but beat predicting no change between like cases. HSE06's isotropic hyperfine couplings were a median of 22% from 9 measured ones. That missed our marks, but beat predicting no change between like cases. For Si₃N₄ on the polar faces of Al₀.₂₅Ga₀.₇₅N, the HSE06 barrier for holes from Al₀.₂₅Ga₀.₇₅N into amorphous Si₃N₄, at its (0001) face, is 0.83 eV (19% of the latter layer's calculated gap) under one laboratory's measurement. For Si₃N₄ on the polar faces of Al₀.₂₅Ga₀.₇₅N, the HSE06 barrier for electrons from Al₀.₂₅Ga₀.₇₅N into amorphous Si₃N₄, at its (0001) face, is 0.70 eV (94%) over one laboratory's measurement. At the nitride's K centre (a dangling bond on Si with three N behind it), HSE06 had the neutral's spin on that Si, as measured, at 6 of 6 sites, and the measured negative U at 2 of 6 sites (with no value at 1). The mean of its two levels was 1.22 eV too low (27% of the gap). This is no independent check. "}], "members": [{"note": "In HSE06 these two charges are never the lowest together. With the passivant: In HSE06's charge +3 one of the stack's own H atoms has left its bond (N151–H152), which makes another defect. Its energy and levels include that reaction.", "HSE06": 2.08, "HISS": 2.5, "TASK": 1.73, "r²SCAN": 1.5}]}, {"quantity": "the level +3/+1 with the passivant, in eV over the valence edge of the material that each member names", "methods_and_checks": [{"for": ["0%: a vacancy of N, with GaN"], "about": "Plane-wave PAW DFT, with waves that fade out about a cutoff of 510 eV and end at 561, the one k-point (¼, ¼, ¼) and 0.01 eV of Gaussian smearing. The meta-GGA r²SCAN and the screened hybrid HSE06 each relaxed all the atoms, at a fixed lattice. The learned potential PET-MAD proposed the forms. Each defect is in its lowest held charge, and a group such as OH is whole unless a note says otherwise. A layer's band edges are calculated apart, in the same functional on a k-mesh, and lined up by the potential at its inner atoms. They are the bulk material's, and lack a thin layer's confinement, though a monolayer's are those of the lone sheet. A crystal's have r²SCAN's shift from spin–orbit coupling, which nothing else has, and a glass's lie in the tails of its bands. Against 10 measured activation energies of H₂'s reaction with dangling bonds and of the H's loss, with zero-point terms, HSE06 was 0.35 eV off on average (16% of their size). That missed our marks, but beat predicting no change between like cases. The others' mean misses were: HISS 0.36 eV (17%), r²SCAN 0.39 eV (18%). At the Si and Ge of a channel, its barriers counted from H₂ in the gas were on average 0.33 eV too low (21%), and its energies to free an H atom 0.48 eV too high (18%). Some of the measured barriers count from H₂ dissolved in the oxide, which could move that first error by 0.1 eV (6%) either way. Those are all in Si, SiGe, SiC or SiO₂, and no other material's, passivant's or step's energy was checked. r²SCAN's anharmonic X–H stretches were on average 2.6% from 12 measured ones, some of them on free surfaces. That failed our check, as it did no better between like cases than predicting no change. Against 10 measured levels of dangling bonds at Si and SiC under SiO₂, HSE06 was 0.58 eV off on average (28% of the gap). That failed our check, as it did no better between like cases than predicting no change. On Si its +1/0 levels were on average 0.31 eV too low (28%), and its 0/−1 levels 0.13 eV too high (12%). On SiC those of a C adatom over a second-layer C, which may not be the measured centre, were 2.01 eV too high (62%). On the hollow site, which was tried afterwards, its +1/0 level was 0.43 eV too low (13%), and its 0/−1 level 0.92 eV too high (28%). Against 46 measured levels of main-group defects in bulk crystals, placed in the middle of such stacks' channels, HSE06 gave a value for 43, and was 0.13 eV off on average (7% of the gap). That missed our marks, but beat predicting no change between like cases. Against 24 measured levels of transition metals placed likewise, HSE06 was 0.18 eV off on average (13% of the gap). That passed our check. Against 9 measured levels in insulators, which are less surely assigned, HSE06 gave a value for 7, and was 0.54 eV off on average (8% of the insulator's calculated gap), mostly too low. That missed our marks, but beat predicting no change between like cases. Against 36 measured valence offsets at insulators, HSE06 was 0.73 eV off on average (36% of their size), mostly too low. That missed our marks, but beat predicting no change between like cases. HSE06's isotropic hyperfine couplings were a median of 22% from 9 measured ones. That missed our marks, but beat predicting no change between like cases. For Si₃N₄ on the polar faces of GaN, the HSE06 barrier for holes from amorphous Si₃N₄ into GaN, at its (0001) face, is 0.10 eV (23%) over the median of 4 laboratories' measurements, which span 1.6 eV. For Si₃N₄ on the polar faces of GaN, the HSE06 barrier for holes from GaN into amorphous Si₃N₄, at its (000-1) face, is 0.51 eV (11% of the latter layer's calculated gap) under the median of 2 laboratories' measurements. At the nitride's K centre (a dangling bond on Si with three N behind it), HSE06 had the neutral's spin on that Si, as measured, at 6 of 6 sites, and the measured negative U at 2 of 6 sites (with no value at 1). The mean of its two levels was 1.22 eV too low (27% of the gap). This is no independent check. "}, {"for": ["25%: a vacancy of N, with Al₀.₂₅Ga₀.₇₅N"], "about": "Plane-wave PAW DFT, with waves that fade out about a cutoff of 510 eV and end at 561, the one k-point (¼, ¼, ¼) and 0.01 eV of Gaussian smearing. The meta-GGA r²SCAN and the screened hybrid HSE06 each relaxed all the atoms, at a fixed lattice. The learned potential PET-MAD proposed the forms. Each defect is in its lowest held charge, and a group such as OH is whole unless a note says otherwise. A layer's band edges are calculated apart, in the same functional on a k-mesh, and lined up by the potential at its inner atoms. They are the bulk material's, and lack a thin layer's confinement, though a monolayer's are those of the lone sheet. A crystal's have r²SCAN's shift from spin–orbit coupling, which nothing else has, and a glass's lie in the tails of its bands. Against 10 measured activation energies of H₂'s reaction with dangling bonds and of the H's loss, with zero-point terms, HSE06 was 0.35 eV off on average (16% of their size). That missed our marks, but beat predicting no change between like cases. The others' mean misses were: HISS 0.36 eV (17%), r²SCAN 0.39 eV (18%). At the Si and Ge of a channel, its barriers counted from H₂ in the gas were on average 0.33 eV too low (21%), and its energies to free an H atom 0.48 eV too high (18%). Some of the measured barriers count from H₂ dissolved in the oxide, which could move that first error by 0.1 eV (6%) either way. Those are all in Si, SiGe, SiC or SiO₂, and no other material's, passivant's or step's energy was checked. r²SCAN's anharmonic X–H stretches were on average 2.6% from 12 measured ones, some of them on free surfaces. That failed our check, as it did no better between like cases than predicting no change. Against 10 measured levels of dangling bonds at Si and SiC under SiO₂, HSE06 was 0.58 eV off on average (28% of the gap). That failed our check, as it did no better between like cases than predicting no change. On Si its +1/0 levels were on average 0.31 eV too low (28%), and its 0/−1 levels 0.13 eV too high (12%). On SiC those of a C adatom over a second-layer C, which may not be the measured centre, were 2.01 eV too high (62%). On the hollow site, which was tried afterwards, its +1/0 level was 0.43 eV too low (13%), and its 0/−1 level 0.92 eV too high (28%). Against 46 measured levels of main-group defects in bulk crystals, placed in the middle of such stacks' channels, HSE06 gave a value for 43, and was 0.13 eV off on average (7% of the gap). That missed our marks, but beat predicting no change between like cases. Against 24 measured levels of transition metals placed likewise, HSE06 was 0.18 eV off on average (13% of the gap). That passed our check. Against 9 measured levels in insulators, which are less surely assigned, HSE06 gave a value for 7, and was 0.54 eV off on average (8% of the insulator's calculated gap), mostly too low. That missed our marks, but beat predicting no change between like cases. Against 36 measured valence offsets at insulators, HSE06 was 0.73 eV off on average (36% of their size), mostly too low. That missed our marks, but beat predicting no change between like cases. HSE06's isotropic hyperfine couplings were a median of 22% from 9 measured ones. That missed our marks, but beat predicting no change between like cases. For Si₃N₄ on the polar faces of Al₀.₂₅Ga₀.₇₅N, the HSE06 barrier for holes from Al₀.₂₅Ga₀.₇₅N into amorphous Si₃N₄, at its (0001) face, is 0.83 eV (19% of the latter layer's calculated gap) under one laboratory's measurement. For Si₃N₄ on the polar faces of Al₀.₂₅Ga₀.₇₅N, the HSE06 barrier for electrons from Al₀.₂₅Ga₀.₇₅N into amorphous Si₃N₄, at its (0001) face, is 0.70 eV (94%) over one laboratory's measurement. At the nitride's K centre (a dangling bond on Si with three N behind it), HSE06 had the neutral's spin on that Si, as measured, at 6 of 6 sites, and the measured negative U at 2 of 6 sites (with no value at 1). The mean of its two levels was 1.22 eV too low (27% of the gap). This is no independent check. "}], "members": [{"note": "With the passivant: In HSE06's charge +3 one of the stack's own H atoms has left its bond (N151–H152), which makes another defect. Its energy and levels include that reaction.", "HSE06": 1.51, "HISS": 1.86, "TASK": 0.95, "r²SCAN": 0.92}]}, {"quantity": "the level +2/+1 with the passivant, in eV over the valence edge of the material that each member names", "methods_and_checks": [{"for": ["0%: a vacancy of N, with GaN"], "about": "Plane-wave PAW DFT, with waves that fade out about a cutoff of 510 eV and end at 561, the one k-point (¼, ¼, ¼) and 0.01 eV of Gaussian smearing. The meta-GGA r²SCAN and the screened hybrid HSE06 each relaxed all the atoms, at a fixed lattice. The learned potential PET-MAD proposed the forms. Each defect is in its lowest held charge, and a group such as OH is whole unless a note says otherwise. A layer's band edges are calculated apart, in the same functional on a k-mesh, and lined up by the potential at its inner atoms. They are the bulk material's, and lack a thin layer's confinement, though a monolayer's are those of the lone sheet. A crystal's have r²SCAN's shift from spin–orbit coupling, which nothing else has, and a glass's lie in the tails of its bands. Against 10 measured activation energies of H₂'s reaction with dangling bonds and of the H's loss, with zero-point terms, HSE06 was 0.35 eV off on average (16% of their size). That missed our marks, but beat predicting no change between like cases. The others' mean misses were: HISS 0.36 eV (17%), r²SCAN 0.39 eV (18%). At the Si and Ge of a channel, its barriers counted from H₂ in the gas were on average 0.33 eV too low (21%), and its energies to free an H atom 0.48 eV too high (18%). Some of the measured barriers count from H₂ dissolved in the oxide, which could move that first error by 0.1 eV (6%) either way. Those are all in Si, SiGe, SiC or SiO₂, and no other material's, passivant's or step's energy was checked. r²SCAN's anharmonic X–H stretches were on average 2.6% from 12 measured ones, some of them on free surfaces. That failed our check, as it did no better between like cases than predicting no change. Against 10 measured levels of dangling bonds at Si and SiC under SiO₂, HSE06 was 0.58 eV off on average (28% of the gap). That failed our check, as it did no better between like cases than predicting no change. On Si its +1/0 levels were on average 0.31 eV too low (28%), and its 0/−1 levels 0.13 eV too high (12%). On SiC those of a C adatom over a second-layer C, which may not be the measured centre, were 2.01 eV too high (62%). On the hollow site, which was tried afterwards, its +1/0 level was 0.43 eV too low (13%), and its 0/−1 level 0.92 eV too high (28%). Against 46 measured levels of main-group defects in bulk crystals, placed in the middle of such stacks' channels, HSE06 gave a value for 43, and was 0.13 eV off on average (7% of the gap). That missed our marks, but beat predicting no change between like cases. Against 24 measured levels of transition metals placed likewise, HSE06 was 0.18 eV off on average (13% of the gap). That passed our check. Against 9 measured levels in insulators, which are less surely assigned, HSE06 gave a value for 7, and was 0.54 eV off on average (8% of the insulator's calculated gap), mostly too low. That missed our marks, but beat predicting no change between like cases. Against 36 measured valence offsets at insulators, HSE06 was 0.73 eV off on average (36% of their size), mostly too low. That missed our marks, but beat predicting no change between like cases. HSE06's isotropic hyperfine couplings were a median of 22% from 9 measured ones. That missed our marks, but beat predicting no change between like cases. For Si₃N₄ on the polar faces of GaN, the HSE06 barrier for holes from amorphous Si₃N₄ into GaN, at its (0001) face, is 0.10 eV (23%) over the median of 4 laboratories' measurements, which span 1.6 eV. For Si₃N₄ on the polar faces of GaN, the HSE06 barrier for holes from GaN into amorphous Si₃N₄, at its (000-1) face, is 0.51 eV (11% of the latter layer's calculated gap) under the median of 2 laboratories' measurements. At the nitride's K centre (a dangling bond on Si with three N behind it), HSE06 had the neutral's spin on that Si, as measured, at 6 of 6 sites, and the measured negative U at 2 of 6 sites (with no value at 1). The mean of its two levels was 1.22 eV too low (27% of the gap). This is no independent check. "}, {"for": ["25%: a vacancy of N, with Al₀.₂₅Ga₀.₇₅N"], "about": "Plane-wave PAW DFT, with waves that fade out about a cutoff of 510 eV and end at 561, the one k-point (¼, ¼, ¼) and 0.01 eV of Gaussian smearing. The meta-GGA r²SCAN and the screened hybrid HSE06 each relaxed all the atoms, at a fixed lattice. The learned potential PET-MAD proposed the forms. Each defect is in its lowest held charge, and a group such as OH is whole unless a note says otherwise. A layer's band edges are calculated apart, in the same functional on a k-mesh, and lined up by the potential at its inner atoms. They are the bulk material's, and lack a thin layer's confinement, though a monolayer's are those of the lone sheet. A crystal's have r²SCAN's shift from spin–orbit coupling, which nothing else has, and a glass's lie in the tails of its bands. Against 10 measured activation energies of H₂'s reaction with dangling bonds and of the H's loss, with zero-point terms, HSE06 was 0.35 eV off on average (16% of their size). That missed our marks, but beat predicting no change between like cases. The others' mean misses were: HISS 0.36 eV (17%), r²SCAN 0.39 eV (18%). At the Si and Ge of a channel, its barriers counted from H₂ in the gas were on average 0.33 eV too low (21%), and its energies to free an H atom 0.48 eV too high (18%). Some of the measured barriers count from H₂ dissolved in the oxide, which could move that first error by 0.1 eV (6%) either way. Those are all in Si, SiGe, SiC or SiO₂, and no other material's, passivant's or step's energy was checked. r²SCAN's anharmonic X–H stretches were on average 2.6% from 12 measured ones, some of them on free surfaces. That failed our check, as it did no better between like cases than predicting no change. Against 10 measured levels of dangling bonds at Si and SiC under SiO₂, HSE06 was 0.58 eV off on average (28% of the gap). That failed our check, as it did no better between like cases than predicting no change. On Si its +1/0 levels were on average 0.31 eV too low (28%), and its 0/−1 levels 0.13 eV too high (12%). On SiC those of a C adatom over a second-layer C, which may not be the measured centre, were 2.01 eV too high (62%). On the hollow site, which was tried afterwards, its +1/0 level was 0.43 eV too low (13%), and its 0/−1 level 0.92 eV too high (28%). Against 46 measured levels of main-group defects in bulk crystals, placed in the middle of such stacks' channels, HSE06 gave a value for 43, and was 0.13 eV off on average (7% of the gap). That missed our marks, but beat predicting no change between like cases. Against 24 measured levels of transition metals placed likewise, HSE06 was 0.18 eV off on average (13% of the gap). That passed our check. Against 9 measured levels in insulators, which are less surely assigned, HSE06 gave a value for 7, and was 0.54 eV off on average (8% of the insulator's calculated gap), mostly too low. That missed our marks, but beat predicting no change between like cases. Against 36 measured valence offsets at insulators, HSE06 was 0.73 eV off on average (36% of their size), mostly too low. That missed our marks, but beat predicting no change between like cases. HSE06's isotropic hyperfine couplings were a median of 22% from 9 measured ones. That missed our marks, but beat predicting no change between like cases. For Si₃N₄ on the polar faces of Al₀.₂₅Ga₀.₇₅N, the HSE06 barrier for holes from Al₀.₂₅Ga₀.₇₅N into amorphous Si₃N₄, at its (0001) face, is 0.83 eV (19% of the latter layer's calculated gap) under one laboratory's measurement. For Si₃N₄ on the polar faces of Al₀.₂₅Ga₀.₇₅N, the HSE06 barrier for electrons from Al₀.₂₅Ga₀.₇₅N into amorphous Si₃N₄, at its (0001) face, is 0.70 eV (94%) over one laboratory's measurement. At the nitride's K centre (a dangling bond on Si with three N behind it), HSE06 had the neutral's spin on that Si, as measured, at 6 of 6 sites, and the measured negative U at 2 of 6 sites (with no value at 1). The mean of its two levels was 1.22 eV too low (27% of the gap). This is no independent check. "}], "members": [{"note": "In HSE06 these two charges are never the lowest together. With the passivant: In HSE06's charge +3 one of the stack's own H atoms has left its bond (N151–H152), which makes another defect. Its energy and levels include that reaction.", "HSE06": 0.94, "HISS": 1.21, "TASK": 0.17, "r²SCAN": 0.35}]}]}